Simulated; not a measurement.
{"formula": "GdAg6O8Cl", "space_group": "Fm-3m", "property": "Mössbauer parameters", "of": {"nucleus": "155Gd"}, "method": {"name": "r²SCAN", "program": "dft", "known_error": "In our tests its isomer shifts missed 17 measured ones by 0.02 mm/s on average, of a range of 0.7."}, "notes": ["The parameters are for atoms at rest. Velocities are for the γ ray of 86.5 keV.", "The isomer shift is against a source in SmPd₃, from the density at the nucleus by a straight line that is fitted to the measured shifts of 17 sites. Thirteen of those sites are in closely related silicides, and none is in an oxide.", "The remaining notes are on the crystal's structure and ground state.", "Without a U, r²SCAN can turn an insulating oxide or halide with moments into a metal.", "r²SCAN can choose the wrong magnetic order in a metal."], "caution": "The crystal's structure or ground state is in some doubt; see the notes after the results.", "structure": {"cell": {"a": 9.927}, "sites": [["Ag", "24d", 0, 0.25, 0.25], ["Gd", "4a", 0, 0, 0], ["Cl", "4b", 0.5, 0.5, 0.5], ["O", "32f", 0.1403, 0.1403, 0.1403]], "relaxed_in": "r²SCAN", "starting_structure": "a guess, made by putting other elements into another crystal's structure, and relaxing or resizing it with learned potentials"}, "values": {"sites": {"Gd": {"isomer_shift_mm_per_s": 0.51, "quadrupole_coupling_mm_per_s": 0}}}, "ground_state": {"method": "r²SCAN", "program": "dft", "energy_above_hull_meV_per_atom": 0, "magnetic_order": "ferromagnetic", "kind_of_order_is_decided_in_this_method": false}, "notes_on_the_results": {"notes": ["No hyperfine field is given, since in our tests at Eu and Gd its contact part was 3 to 8 times the whole measured field.", "The remaining notes are on the crystal's structure and ground state.", "The magnetic order is undecided, since the lowest states are too close to rank with confidence."]}, "run_times": {"this_property": ["r²SCAN single point with electric field gradients (16 atoms, 9×9×9 k-mesh, spin-polarised): 41 s on 16 vCPUs (Intel Xeon).", "r²SCAN single point with electric field gradients (16 atoms, 7×7×7 k-mesh, spin-polarised): 60 s on 4 vCPUs (Intel Xeon).", "Together these used 15 vCPU-minutes."]}}